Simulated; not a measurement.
{"formula": "Rb4Hg2O", "space_group": "C2/m", "property": "electric field gradients and quadrupole couplings", "method": {"name": "r²SCAN", "program": "dft", "known_error": "These runs use's own PAW data, which differ from the ground state's."}, "notes": ["The gradients are for atoms at rest. Vzz is the tensor's principal value of largest size. A coupling is the size of eQVzz/h, for the isotope's tabulated quadrupole moment Q (Stone, IAEA, INDC(NDS)-0833, 2021). A site's number counts its element's sites in the structure's order.", "Spin–orbit coupling is left out, which can move the gradients at and beside Hg. In our tests it moved some heavy elements' by next to nothing, and Bi's in Bi₂Se₃ by over half.", "We haven't compared a gradient at Hg with measurement, so the known error doesn't cover it."], "caution": "Some of these results are doubtful; see the notes after them.", "structure": {"cell": {"a": 17.376, "b": 4.268, "c": 7.291, "beta": 90.63}, "sites": [["Rb", "4i", 0.1459, 0, 0.8781], ["Rb", "4i", 0.4591, 0, 0.7677], ["Hg", "4i", 0.2146, 0, 0.3874], ["O", "2a", 0, 0, 0]], "relaxed_in": "r²SCAN", "starting_structure": "a calculated one from the Alexandria database"}, "values": {"sites": {"Rb1": {"Vzz_1e21_V_per_m2": -11.6, "asymmetry": 0.36, "isotope": "87Rb", "quadrupole_coupling_size_MHz": 37.4, "highest_NQR_line_MHz": 19.1}, "Rb2": {"Vzz_1e21_V_per_m2": 10.5, "asymmetry": 0.37, "isotope": "87Rb", "quadrupole_coupling_size_MHz": 33.9, "highest_NQR_line_MHz": 17.3}, "Hg": {"Vzz_1e21_V_per_m2": -6.51, "asymmetry": 0.98, "isotope": "201Hg", "quadrupole_coupling_size_MHz": 60.9, "highest_NQR_line_MHz": 35.0}, "O": {"Vzz_1e21_V_per_m2": -0.61, "asymmetry": 0.97, "isotope": "17O", "quadrupole_coupling_size_MHz": 0.377, "highest_NQR_line_MHz": 0.1}}}, "ground_state": {"method": "r²SCAN", "program": "dft", "energy_above_hull_meV_per_atom": 36, "magnetic_order": "none"}, "notes_on_the_results": {"notes": ["At Hg, a coarser mesh of k-points changes the gradient by 7%.", "At Rb1, Rb2 and O, a coarser mesh of k-points may change the gradient by up to a quarter, or by 0.04 × 10²¹ V/m² where it is small.", "Where the asymmetry is near 1, Vzz's sign and axis say little."]}, "run_times": {"this_property": ["r²SCAN single point with electric field gradients (7 atoms, 1,500 k-points): 25 s on 16 vCPUs (Intel Xeon).", "r²SCAN single point with electric field gradients on a coarser k-mesh as a check (7 atoms, 756 k-points): 98 s on 4 vCPUs (Intel Xeon).", "Together these used 13 vCPU-minutes."]}}